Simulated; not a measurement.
{"formula": "BaZnS2", "space_group": "Pnma", "property": "Seebeck coefficient against doping and temperature", "of": {"carriers": "electrons"}, "method": {"name": "Boltzmann equation at a constant relaxation time, on r²SCAN's bands with spin–orbit coupling and without rVV10", "program": "The DFT code and BoltzTraP2 26.3.1", "known_error": "In our only tests with gaps over 1 eV in r²SCAN, on three oxides and TiCoSb, whose gaps reach 2.2 eV, it fell short of all 14 measured coefficients, typically by a third. Our checks add no k-points between the lines that a note describes, so a value can occasionally be off by several times what they show, above all where many bands cross near an edge, as in a supercell."}, "notes": ["Each mass is that of one parabolic band with as many electrons and the same conductivity or Seebeck coefficient.", "The values without an axis are for grains of all orientations side by side.", "While one sign of carrier conducts, the coefficient depends on how the relaxation time changes with energy, and not on its length. The second set of values has scattering in proportion to the density of states, which in doped crystals missed measurements by more, nearly always falling short, and sometimes had the wrong sign.", "Doping only moves the Fermi level in the static crystal's bands, which is crude at 10²¹ per cm³. Phonon drag and polarons are left out, and whether the crystal can be so doped or so heated isn't calculated.", "The remaining notes are on the crystal's structure and ground state.", "The gap in r²SCAN+rVV10 is typically 20 to 30% too narrow, by our tests."], "caution": "Some of these results are doubtful; see the notes after them.", "values": {"net_doping_per_cm3": [1e+18, 1e+19, 1e+20, 1e+21], "seebeck_coefficient_microvolt_per_K": {"300 K": [-402, -211, -69, null], "600 K": [-495, -300, -130, null], "900 K": [-556, -360, -180, null]}, "seebeck_coefficient_with_scattering_by_density_of_states_microvolt_per_K": {"300 K": [-355, -168, -41, null], "600 K": [-442, -248, -83, null], "900 K": [-494, -298, -118, null]}, "seebeck_coefficient_by_axis_microvolt_per_K": {"a": {"300 K": [-398, -207, -62, null], "600 K": [-484, -289, -115, null], "900 K": [-539, -342, -162, null]}, "b": {"300 K": [-403, -213, -72, null], "600 K": [-499, -304, -134, null], "900 K": [-562, -366, -186, null]}, "c": {"300 K": [-402, -211, -70, null], "600 K": [-496, -301, -131, null], "900 K": [-555, -359, -178, null]}}, "conductivity_over_relaxation_time_1e18_per_ohm_m_s": {"300 K": [0.061, 0.61, 5.8, null], "600 K": [0.059, 0.59, 5.7, null], "900 K": [0.057, 0.57, 5.5, null]}, "conductivity_over_relaxation_time_by_axis_1e18_per_ohm_m_s": {"a": {"300 K": [0.034, 0.34, 3.0, null], "600 K": [0.031, 0.31, 2.8, null], "900 K": [0.028, 0.28, 2.5, null]}, "b": {"300 K": [0.094, 0.94, 9.1, null], "600 K": [0.092, 0.92, 9.0, null], "900 K": [0.091, 0.91, 9.0, null]}, "c": {"300 K": [0.056, 0.55, 5.2, null], "600 K": [0.054, 0.53, 5.2, null], "900 K": [0.052, 0.52, 5.0, null]}}, "fermi_level_above_the_conduction_band_bottom_eV": {"300 K": [-0.05, 0.01, 0.15, null], "600 K": [-0.17, -0.04, 0.13, null], "900 K": [-0.3, -0.12, 0.1, null]}, "conductivity_mass_in_electron_masses": {"300 K": [0.46, 0.46, 0.49, null], "600 K": [0.48, 0.48, 0.5, null], "900 K": [0.49, 0.5, 0.51, null]}, "seebeck_mass_in_electron_masses": {"300 K": [0.49, 0.49, 0.51, null], "600 K": [0.51, 0.51, 0.54, null], "900 K": [0.54, 0.55, 0.58, null]}, "highest_power_factor_over_relaxation_time_1e10_W_per_m_K2_s": {"300 K": 3.6, "600 K": 13, "900 K": 26}, "doping_at_that_power_factor_per_cm3": {"300 K": 7e+20, "600 K": 8e+20, "900 K": 9e+20}, "seebeck_coefficient_at_that_power_factor_microvolt_per_K": {"300 K": -31, "600 K": -56, "900 K": -79}, "with_a_coefficient_of_at_least_100_microvolt_per_K": {"highest_power_factor_over_relaxation_time_1e10_W_per_m_K2_s": {"300 K": 3.2, "600 K": 9.7, "900 K": 24}, "doping_at_that_power_factor_per_cm3": {"300 K": 3e+19, "600 K": 2e+20, "900 K": 5e+20}, "seebeck_coefficient_at_that_power_factor_microvolt_per_K": {"300 K": -129, "600 K": -101, "900 K": -100}}, "gap_of_these_bands_eV": 2.22}, "structure": {"cell": {"a": 7.008, "b": 4.023, "c": 13.862}, "sites": [["Ba", "4c", 0.2316, 0.25, 0.1272], ["Zn", "4c", 0.2569, 0.25, 0.8617], ["S", "4c", 0.0125, 0.25, 0.7454], ["S", "4c", 0.2553, 0.25, 0.4494]], "relaxed_in": "r²SCAN+rVV10", "starting_structure": "a calculated one from the Open Quantum Materials Database"}, "ground_state": {"method": "r²SCAN+rVV10", "program": "dft", "energy_above_hull_meV_per_atom": 27, "magnetic_order": "none"}, "notes_on_the_results": {"notes": ["The bands have a gap of 2.22 eV, against a gap of 2.22 eV without spin–orbit coupling.", "The sums count the calculated bands' states within 1.2 eV of the band edges, with BoltzTraP2's limit on the Fermi function's argument (fd._FD_XMAX) set to 60. For the second set, our script finds the mean squared velocity at each energy in bins of 0.005 meV, on up to eight randomly shifted k-meshes.", "BoltzTraP2 interpolated the bands from 637 k-points that symmetry leaves distinct, and misses further points near the edges by about 1 meV. The crystal's lattice planes lie up to 13.9 Å apart, so each k-point near a band edge was put on a line of 16 across the zone, at right angles to those planes. As a check, the sums were repeated with lines of half as many, and with a Fourier series that is smoother from one line to the next, each time with other random shifts. That changes the given tables of Seebeck coefficients and conductivities by 2% or less, with a coefficient's size taken as at least 86 μV/K and at most 500.", "A null Seebeck coefficient at one doping is where the Fermi level would lie over 0.5 eV beyond the gap, which wasn't calculated.", "The highest power factor is sought among the dopings of 10¹⁷ to 10²¹ per cm³ that give the coefficient the carriers' own sign, and leave the Fermi level within 0.5 eV of the gap. At 600 K it is still rising at one of those limits. At 300, 600 and 900 K its coefficient is under 100 μV/K in size, so the carriers' own conduction of heat would leave a poor thermoelectric."]}, "run_times": {"this_property": ["r²SCAN single point, 2 runs (16 atoms): 10 s (24 k-points) and 19 s (96 k-points) on 4 vCPUs (AMD EPYC).", "r²SCAN single point with band energies (16 atoms, 24 k-points, bands at 72 k-points): 12 s on 16 vCPUs (AMD EPYC).", "r²SCAN single point with band energies (16 atoms, 24 k-points, bands at 5 k-points): 10 s on 4 vCPUs (AMD EPYC).", "r²SCAN+SOC single point with band energies, 3 runs (16 atoms, 24 k-points): from 38 s (bands at 30 k-points) to 73 s (bands at 146 k-points) on 16 vCPUs, summing to 2.7 min.", "r²SCAN+SOC single point with band energies, 2 runs (16 atoms, 24 k-points, bands at 203 k-points): 2.5 to 3.5 min each on 16 vCPUs (Intel Xeon).", "BoltzTraP2, band interpolation and Boltzmann transport, 3 runs (16 atoms, 15 bands): from 12 s (339 irreducible k-points) to 20 s (637 irreducible k-points) on 4 vCPUs, summing to 47 s.", "Together these used 2.5 vCPU-hours."]}}